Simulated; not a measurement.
{"formula": "SrGe2VO7", "space_group": "C2", "property": "magnetic ground state among collinear orders", "method": {"name": "r²SCAN+U (U = 1 eV on V)", "program": "dft", "known_error": "On oxides and halides with a U in our tests, it told rightly whether a magnet has a net moment or is an antiferromagnet in 158 of 184, missed measured ordered moments by 0.3 μB on average, and gave an order to 10 of 11 that really have none. Its competing phases and elements may have used any of our builds. Put on one zero, their energies agreed within 0.13 meV per atom in nine of ten, but about one magnetic run in fifty ended in another state."}, "notes": ["The moments are spins alone, and a site's is that within a sphere whose radius is about 0.4 of its atom's shortest bond.", "A label such as O4 counts that element's sites, in the structure's order.", "A U can give moments to a compound with one d electron that really has none, as it does the metal SrVO₃, and VO₂, whose ions really pair."], "caution": "Some of these results are doubtful; see the notes after them.", "values": {"magnetic_order": "ferromagnetic", "kind_of_order_is_decided_in_this_method": true, "net_moment_μB_per_formula_unit": 1.0, "magnetisation_T": 0.084, "site_moments_μB": {"V": 0.81, "O4": -0.04}, "list_of_orders": [{"order": "parallel spins", "energy_meV_per_magnetic_atom": 0}, {"order": "spins opposed in none of the V–V pairs at 4.74 Å and half at 5.48 Å", "energy_meV_per_magnetic_atom": 0.9}, {"order": "spins opposed in half of the V–V pairs at 4.74 Å and none at 5.48 Å", "energy_meV_per_magnetic_atom": 1.0}, {"order": "spins opposed in none of the V–V pairs at 4.74 Å and all at 5.48 Å", "energy_meV_per_magnetic_atom": 1.9}, {"order": "spins opposed in all of the V–V pairs at 4.74 Å and none at 5.48 Å", "energy_meV_per_magnetic_atom": 1.9}]}, "structure": {"cell": {"a": 6.956, "b": 8.47, "c": 4.741, "beta": 97.71}, "sites": [["Sr", "2a", 0, 0, 0], ["Ge", "4c", 0.2227, 0.2634, 0.4343], ["V", "2a", 0, 0.5861, 0], ["O", "2b", 0, 0.1712, 0.5], ["O", "4c", 0.1229, 0.7694, 0.2512], ["O", "4c", 0.1724, 0.4335, 0.2325], ["O", "4c", 0.195, 0.6127, 0.7823]], "relaxed_in": "r²SCAN+U (U = 1 eV on V)", "starting_structure": "a calculated one from the Alexandria database"}, "ground_state": {"method": "r²SCAN+U", "program": "dft", "energy_above_hull_meV_per_atom": 76}, "notes_on_the_results": {"notes": ["By their coarse meshes of k-points, the list's energies can be several meV off.", "This is the lowest state found from eight collinear starts. The list's distances and energies, per V, are from rougher runs with fewer k-points, on the structure relaxed from parallel spins. With the full k-points, and relaxed only where that promised a gain, the best other state lies 0.9 meV per V higher. The list leaves out further states, from +2.7 up.", "The electrons with a U may settle in several states, and this is the lowest that a search found in this cell."]}}